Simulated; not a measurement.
{"formula": "HgPbP14", "space_group": "Pnma", "property": "point defect", "of": {"defect": "O on P's site", "site": ["P", "8d", 0.1387, 0.0484, 0.1357]}, "method": {"name": "HSE06 supercell at one k-point, with the atoms held where r²SCAN left them after a search in PBEsol, and corrected for its size", "program": "VASP 6.6.1, with our DFT code for the band gap and the permittivities, and pydefect 0.10.1 for the correction"}, "notes": ["Only the nearest neighbours are listed, so longer bonds may be left out."], "caution": "The crystal's structure or ground state is in some doubt; see the notes after the results.", "structure": {"cell": {"a": 13.229, "b": 9.874, "c": 11.041}, "sites": [["Hg", "4c", 0.1851, 0.25, -0.0004], ["Pb", "4c", 0.3256, 0.25, 0.5917], ["P", "4c", 0.0279, 0.25, 0.8395], ["P", "4c", 0.0887, 0.25, 0.3936], ["P", "4c", 0.3276, 0.25, 0.8464], ["P", "4c", 0.4502, 0.25, 0.2233], ["P", "8d", 0.0249, 0.5766, 0.8472], ["P", "8d", 0.0799, 0.5784, 0.4107], ["P", "8d", 0.0598, 0.0831, 0.7128], ["P", "8d", 0.1387, 0.0484, 0.1357], ["P", "8d", 0.1788, 0.0771, 0.326]], "relaxed_in": "r²SCAN", "starting_structure": "a measured one from the Crystallography Open Database"}, "values": {"host_band_gap_eV": 2.04, "stable_charges": [1, -1], "transition_levels": [{"charges": "+1/-1", "above_valence_band_eV": 1.55, "below_conduction_band_eV": 0.49}]}, "ground_state": {"method": "r²SCAN", "program": "our DFT code", "energy_above_hull_meV_per_atom": 0, "magnetic_order": "none"}, "notes_on_the_results": {"notes": ["Charges from +1 to −1 were calculated, in a supercell of 64 atoms whose images lie 9.9 Å apart. There, at one mean-value k-point, away from Γ, VASP relaxed 14 defect structures with PBEsol, and then, with r²SCAN, the best at each charge that the defect held. A relaxation stops, often at its first step in the second functional, once it is predicted to gain under 4 meV more in the first or 8 meV in the second, and that gain is counted. One that runs out of steps may have up to 50 meV left. The size correction (after Kumagai and Oba) uses a static permittivity of 11.0 to 18.9 by axis. Of three sites it is on the one that is lowest at a charge of +1, by 1.54 and 1.80 eV in PBEsol. Its other charges were started only there, and on another site its levels may differ. Of the nine sites that P has, only three were calculated.", "VASP then ran HSE06 on three of the defect's structures and on the perfect cell, with the atoms held. Those are the states that were stable in r²SCAN or might become so, and the hybrid hasn't tested any other charge. The valence-band top is the perfect cell's highest level, moved by r²SCAN's step from its k-point to the true top, and the gap of 2.0 eV is HSE06's by our DFT code. These values leave out spin–orbit coupling, which narrows the ground state's gap by 0.03 eV.", "As the Fermi level rises through the gap, the defect's charge goes from +1 to −1. (+1/−1) lies 1.55 eV above the valence-band top and 0.49 eV below the conduction-band bottom. It takes more than one electron at once (negative U), and there the charge 0 lies 0.27 eV higher.", "Counting from the valence-band top, the study from r²SCAN's energies, in the same gap, has (+1/−1) at 1.48 eV.", "At a charge of +1, it has 2 P at 1.68 Å, where P had 2 P at 2.19 Å and 1 Hg at 2.57 Å (of which 1 Hg is now 3.24 Å away), and lies 0.7 Å off the site. At a charge of −1, it has 2 P at 1.66 Å and 1 Hg at 2.64 Å, where P had 2 P at 2.19 Å and 1 Hg at 2.57 Å, and lies 1.1 Å off the site, and one Hg atom has moved 1.7 Å off its site.", "The remaining notes are on the crystal's structure and ground state.", "The crystal's relaxation moved far from the starting structure.", "Its volume ends 6% larger than in the measured structure from which it began, which is beyond the usual error.", "Spin–orbit coupling narrows the gap in r²SCAN little, if at all. In our tests on such compounds of Pb, Bi or Po, that gap was typically 20 to 30% narrower than HSE06's, which may itself be too wide."], "on_the_method": {"known_error": "Twenty donors' levels were 0.13 eV from measured ones on average, but the eight deeper than 0.1 eV were 0.3 off and the worst 1.2."}}, "run_times": {"this_property": ["Our DFT code, r²SCAN single point (64 atoms, 8 k-points): 16 s on 16 vCPUs (AMD EPYC).", "Our DFT code, HSE06 single point with band energies (64 atoms, 4 k-points, bands at 2 k-points): 8.0 min on 32 vCPUs (AMD EPYC).", "Our DFT code, r²SCAN single point with band energies (64 atoms, 3×3×3 k-mesh, bands at 4 k-points): 22 s on 16 vCPUs (AMD EPYC).", "Our DFT code, r²SCAN DFPT Γ-point phonons, permittivity and Born charges with their ground state (64 atoms, 18 k-points, further k-points of its own for the field's response): 14 min on 16 vCPUs (AMD EPYC).", "pydefect, finite-size charge corrections, 15 runs: 1 to 3 s each on 4 vCPUs (AMD EPYC), summing to 35 s.", "Its runs, timed or not, include those on the perfect crystal, and the semilocal search for the defect's structures."]}}